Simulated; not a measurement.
{"formula": "Fr2PdAs2", "space_group": "Cmcm", "property": "electric field gradients and quadrupole couplings", "method": {"name": "r²SCAN+rVV10", "program": "dft", "known_error": "In our tests on 74 crystals, 83 quadrupole couplings of various elements lay typically 10% from the measured ones, and within 25% four times in five, though small ones can be far off."}, "notes": ["The gradients are for atoms at rest. Vzz is the tensor's principal value of largest size. A coupling is the size of eQVzz/h, for the isotope's tabulated quadrupole moment Q (Stone, IAEA, INDC(NDS)-0833, 2021). A site's number counts its element's sites in the structure's order.", "We haven't compared a gradient at Fr1 and Fr2 with measurement, so the known error doesn't cover it.", "The values leave out spin–orbit coupling.", "The remaining notes are on the crystal's structure and ground state.", "Nearly all the compounds of Fr from which the hull is built are copies of like elements' compounds, so a missing competing phase is likelier than usual."], "caution": "Some of these results are doubtful; see the notes after them.", "structure": {"cell": {"a": 7.156, "b": 15.13, "c": 6.403}, "sites": [["Fr", "4c", 0, 0.2096, 0.25], ["Fr", "4c", 0, 0.5899, 0.25], ["Pd", "4a", 0, 0, 0], ["As", "8g", 0.1678, 0.9002, 0.25]], "relaxed_in": "r²SCAN+rVV10", "starting_structure": "a guess, made by putting other elements into another crystal's structure, with its cell estimated from like compounds, by learned potentials and a fit to DFT's volumes"}, "values": {"sites": {"Fr1": {"Vzz_1e21_V_per_m2": 16.2, "asymmetry": 0.59}, "Fr2": {"Vzz_1e21_V_per_m2": -16.0, "asymmetry": 0.95}, "Pd": {"Vzz_1e21_V_per_m2": null}, "As": {"Vzz_1e21_V_per_m2": 14.0, "asymmetry": 0.06, "Vzz_axis": "at 18° to its shortest bond (to As)", "isotope": "75As", "quadrupole_coupling_size_MHz": 106, "highest_NQR_line_MHz": 52.8}}}, "ground_state": {"method": "r²SCAN+rVV10", "program": "dft", "energy_above_hull_meV_per_atom": 0, "magnetic_order": "none"}, "notes_on_the_results": {"notes": ["In 10²¹ V/m², Vzz comes out as +2.48 (asymmetry 0.70) at Pd. That isn't given as a value, since it's what is left of large parts that cancel, on which our codes have disagreed.", "Among the atoms of As, Vzz lies along 2 different directions.", "By Löwdin's projections, As's p orbital along the axis of Vzz holds 1.09 electrons, and the two across it 1.42 each on average. These counts move charge from anions to cations, so they compare only between sites with like neighbours, and to about 0.03 electron. In our tests such counts followed large changes of a gradient, but not always those of about 10%.", "Where the asymmetry is near 1, Vzz's sign and axis say little.", "The remaining notes are on the crystal's structure and ground state.", "At its size, the gap in r²SCAN+rVV10 is typically 20 to 40% too narrow, by our tests, and can be under half the real one."]}, "run_times": {"this_property": ["r²SCAN+rVV10 single point with electric field gradients (10 atoms, 120 k-points): 58 s on 4 vCPUs (Intel Xeon).", "r²SCAN+rVV10 single point (10 atoms, 120 k-points): 84 s on 4 vCPUs (Intel Xeon).", "Together these used 9.5 vCPU-minutes."]}}